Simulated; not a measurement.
{"formula": "CuMgIn2Te4", "space_group": "I-42m", "property": "Bader charges", "method": {"name": "r²SCAN+rVV10, with Bader's analysis of the density", "program": "our DFT code", "known_error": "In our tests on over 100 crystals, our DFT code's and VASP's mean charges of an element differed by 0.01 e in the median, and by about 0.3 e at most, in perchlorates, where our DFT code's match a calculation with all the electrons."}, "notes": ["A Bader charge is not an oxidation state: in a salt it's usually smaller, and in an alloy it also counts how the atoms share the space.", "Our own script averages the atoms' charges, and gives any maximum of the density on a bond between two like atoms of a non-metal or metalloid to those atoms.", "Electrons between the atoms, as in an electride, count as an atom's unless the density has a maximum there.", "The values leave out spin–orbit coupling."], "structure": {"cell": {"a": 6.535, "c": 12.445}, "sites": [["Cu", "2a", 0, 0, 0], ["Mg", "2b", 0, 0, 0.5], ["In", "4d", 0, 0.5, 0.25], ["Te", "8i", 0.2361, 0.2361, 0.1123]], "relaxed_in": "r²SCAN+rVV10", "starting_structure": "a calculated one from the Alexandria database"}, "values": {"mean_charges_e": {"Cu": 0.24, "Mg": 1.59, "In": 0.7, "Te": -0.81}, "mean_basin_volumes_Å3": {"Cu": 17.6, "Mg": 8.0, "In": 27.1, "Te": 46.5}}, "ground_state": {"method": "r²SCAN+rVV10", "program": "our DFT code", "energy_above_hull_meV_per_atom": 119, "magnetic_order": "none"}, "notes_on_the_results": {"notes": ["The remaining notes are on the crystal's structure and ground state.", "The crystal's relaxation began in space group Fmm2 with 8 atoms in the primitive cell, and ended within 0.03 Å of the higher symmetry of space group I-42m."]}, "run_times": {"this_property": ["Our DFT code, r²SCAN+rVV10 single point with Bader charges (8 atoms, 400 k-points): 20 s on 16 vCPUs (AMD EPYC)."]}}